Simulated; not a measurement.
{"formula": "TaCo2", "space_group": "Fd-3m", "property": "relaxed structure and ground state", "method": {"name": "optB86b-vdW", "program": "VASP 6.6.1", "in_general": "The crystal is relaxed with density functional theory in VASP, a plane-wave PAW code, using optB86b-vdW, a nonlocal van der Waals functional, with spin. DFT starts from a learned potential's guess (PET-MAD or PET-OMat) where that lies near the starting structure, and from the starting structure too where the guess goes far. A few collinear magnetic orders are tried wherever a moment survives, and the relaxation keeps the starting symmetry unless such an order lowers it. All this is at 0 K, for perfectly ordered crystals, without zero-point energy, spin–orbit coupling or a Hubbard U. VASP gives the energies, forces and stresses, and our own optimiser moves the atoms and the cell, with the stress corrected for the finite cutoff.", "caveats": ["This functional's exchange is a GGA's, which makes a magnetic insulator's gap far too narrow, or closes it. In our test rev-vdW-DF2 gave NiCl₂ 1.0 eV, where HSE06 gave 4.2."]}, "notes": ["This functional's exchange is a GGA's, which makes a magnetic insulator's gap far too narrow, or closes it. In our test rev-vdW-DF2 gave NiCl₂ 1.0 eV, where HSE06 gave 4.2."], "caution": "Some of these results are doubtful; see the notes after them.", "values": {"volume_Å3_per_atom": 12.4, "density_g_per_cm3": 13.34, "formation_energy_eV_per_atom": -0.237, "band_gap_eV": 0.0, "magnetic_order": "ferromagnetic", "net_spin_moment_μB_per_formula_unit": 0.61, "largest_atomic_spin_moment_μB": 0.32}, "structure": {"origin_choice": 2, "cell": {"a": 6.677}, "sites": [["Ta", "8a", 0.125, 0.125, 0.125], ["Co", "16d", 0.5, 0.5, 0.5]], "relaxed_in": "optB86b-vdW", "starting_structure": "a measured one from the Crystallography Open Database", "before_relaxation": {"space_group": "Fd-3m", "origin_choice": 2, "cell": {"a": 6.71}, "sites": [["Ta", "8a", 0.125, 0.125, 0.125], ["Co", "16d", 0.5, 0.5, 0.5]]}}, "measured": ["Measured at an unlisted temperature: a = 6.710 Å (Dopovidi Akademii Nauk Ukrains'koi RSR, Seriya A: Fiziko-Tekhnichni ta Matematichni Nauki, page 852, 1971; COD 1525074). The relaxed volume is 1.5% smaller."], "notes_on_the_results": {"notes": ["Relaxed TaCo₂: space group Fd-3m, 6 atoms in the primitive cell, 12.40 Å³ per atom, 13.34 g/cm³", "Neighbours: Ta has 12 Co at 2.77 Å and 4 Ta at 2.89 Å. Co has 6 Co at 2.36 Å and 6 Ta at 2.77 Å [icosahedron].", "Formation energy: −0.237 eV per atom, from bcc Ta (space group Im-3m) and ferromagnetic hcp Co (space group P6_3/mmc).", "Magnetism: ferromagnetic, with a net moment of 0.61 μB per formula unit (μ₀M = 0.190 T). The moments within atomic spheres, whose radii are about 0.4 of each atom's shortest bond and so grow with it, are Co 0.32 μB. DFT often gives a metal weak moments that the real one lacks, so these may not be real.", "This is the lowest state found from seven collinear starts. On the structure relaxed from parallel spins, rougher runs with fewer k-points give the states these energies in meV per Co: parallel, 0; no moments, +3.9. With the full k-points, and relaxed only where that promised a gain, the best other state lies 4.9 meV per Co higher.", "Band gap (optB86b-vdW): none, so it is a metal. The density of states at the Fermi level, averaged over about 0.1 eV, is 1.34 per eV per atom. Its spin polarisation is 27%, in favour of the minority spin."]}, "run_times": {"this_calculation": ["VASP, optB86b-vdW single point, 12 runs: from 35 s (6 atoms, 7×7×7 k-mesh, light settings) to 9.2 min (12 atoms, 256 k-points, spin-polarised, light settings) on 16 vCPUs, summing to 27 min.", "The learned potential PET-OMat, finite-difference Hessian to precondition DFT's relaxation (6 atoms): 9 s on 4 vCPUs (Intel Xeon).", "VASP, optB86b-vdW relaxation (6 atoms, 7×7×7 k-mesh, spin-polarised, 3 steps): 4.1 min on 16 vCPUs (AMD EPYC).", "VASP, optB86b-vdW single point with band energies (6 atoms, 9×9×9 k-mesh, bands at 68 k-points, spin-polarised): 2.9 min on 16 vCPUs (Intel Xeon).", "Together these used 9.1 vCPU-hours."]}}